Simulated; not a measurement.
{"formula": "Ta2NiRh", "space_group": "P4mm", "property": "plasma frequency and Fermi velocity", "method": {"name": "r²SCAN", "program": "The DFT code and BoltzTraP2 26.3.1", "known_error": "In our tests on 28 metals, its plasma frequencies missed the measured ones by 13% in the median and were mostly too high, most of all in the magnets Fe and FeSn, at 1.7 and 2.6 times the measured."}, "notes": ["BoltzTraP2 interpolated the bands from 312 irreducible k-points. The sums over the Fermi surface are at 300 K, without spin–orbit coupling. The plasma frequency is Drude's, unscreened. All electrons are taken to have one mean free path λ, which isn't calculated. Correlations that make electrons heavier are left out."], "values": {"plasma_frequency_eV": 3.83, "rms_fermi_velocity_1e5_m_per_s": 4.24, "resistivity_times_mean_free_path_1e-16_ohm_m2": 15.2, "lowest_plasma_frequency_eV": 2.8, "highest_plasma_frequency_eV": 4.25, "resistivity_times_mean_free_path_along_best_axis_1e-16_ohm_m2": 12.2, "resistivity_times_mean_free_path_along_worst_axis_1e-16_ohm_m2": 29.4}, "structure": {"cell": {"a": 3.179, "c": 5.971}, "sites": [["Ta", "1a", 0, 0, 0], ["Ta", "1b", 0.5, 0.5, 0.3076], ["Ni", "1a", 0, 0, 0.5104], ["Rh", "1b", 0.5, 0.5, 0.7647]], "relaxed_in": "r²SCAN", "starting_structure": "a calculated one from the Alexandria database"}, "ground_state": {"method": "r²SCAN", "program": "dft", "energy_above_hull_meV_per_atom": 31, "magnetic_order": "none"}, "notes_on_the_results": {"notes": ["The plasma frequency is 4.25 eV in the ab plane and 2.80 along c, with a root mean square of 3.83. On their own k-mesh, these sums have 0.47 states per eV and atom at the Fermi level.", "The resistivity times λ is 12.2 × 10⁻¹⁶ Ω m² in the ab plane and 29.4 along c, with a harmonic mean of 15.2."]}, "run_times": {"this_property": ["r²SCAN single point with band energies, 3 runs (4 atoms, 720 k-points): from 12 s (bands at 126 k-points) to 13 s (bands at 320 k-points) on 4 vCPUs (AMD EPYC), summing to 38 s.", "BoltzTraP2, band interpolation and Boltzmann transport, 2 runs (4 atoms, 4 bands): 5 s (126 irreducible k-points) and 5 s (312 irreducible k-points) on 4 vCPUs.", "Together these used 3.2 vCPU-minutes."]}}